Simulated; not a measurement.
{"formula": "Cu6Zn3Si", "space_group": "P2_1/m", "property": "relaxed structure and formation energy", "method": {"name": "r²SCAN", "program": "dft", "known_error": "On alloys and other crystals with few anions or none in our tests, it missed measured formation enthalpies by 0.05 eV per atom and volumes by 1.5% on average. Its competing phases and elements may have used any of our builds. Put on one zero, their energies agreed within 0.13 meV per atom in nine of ten, but about one magnetic run in fifty ended in another state."}, "notes": ["A learned potential took the relaxation's first steps, and DFT finished it. No distortion of lower symmetry was looked for, except any that an order of spins or orbitals brings, so the crystal may be unstable against one.", "The hull is built from a list of measured and predicted phases of these elements, in the same method. Most of those were relaxed by a learned potential and then loosely by DFT, which in a few left the potential's cell as it was.", "In our tests the cohesive energies of 22 transition metals missed by 0.4 eV per atom on average, and a compound carries its elements' errors in proportion.", "The states at the Fermi level are averaged over about 0.1 eV.", "A label such as Cu1 counts that element's sites, in the structure's order.", "The formation energy is relative to fcc Cu, hcp Zn and diamond Si.", "Our list of phases has no other structure of this formula, so none was compared."], "structure": {"cell": {"a": 6.828, "b": 4.242, "c": 9.034, "beta": 111.36}, "sites": [["Cu", "2e", 0.0044, 0.25, 0.1659], ["Cu", "2e", 0.22, 0.25, 0.4695], ["Cu", "2e", 0.4129, 0.25, 0.28], ["Cu", "2e", 0.6038, 0.25, 0.0731], ["Cu", "2e", 0.7967, 0.25, 0.865], ["Cu", "2e", 0.9987, 0.25, 0.6689], ["Zn", "2e", 0.2007, 0.25, 0.9747], ["Zn", "2e", 0.4029, 0.25, 0.776], ["Zn", "2e", 0.8215, 0.25, 0.3706], ["Si", "2e", 0.6177, 0.25, 0.579]], "relaxed_in": "r²SCAN", "before_relaxation": {"source": "a calculated one from the Alexandria database", "space_group": "P2_1/m", "cell": {"a": 6.909, "b": 4.292, "c": 9.156, "beta": 110.62}, "sites": [["Cu", "2e", 0.0024, 0.25, 0.1651], ["Cu", "2e", 0.2173, 0.25, 0.4689], ["Cu", "2e", 0.4093, 0.25, 0.279], ["Cu", "2e", 0.6014, 0.25, 0.0712], ["Cu", "2e", 0.7956, 0.25, 0.8638], ["Cu", "2e", 0.996, 0.25, 0.6666], ["Zn", "2e", 0.1978, 0.25, 0.9729], ["Zn", "2e", 0.4019, 0.25, 0.7751], ["Zn", "2e", 0.8168, 0.25, 0.3674], ["Si", "2e", 0.6162, 0.25, 0.578]]}}, "values": {"formation_energy_eV_per_atom": -0.053, "energy_above_hull_meV_per_atom": 49, "cohesive_energy_eV_per_atom": 3.3, "band_gap_eV": 0.0, "states_at_fermi_level_per_eV_per_atom": 0.26, "unenhanced_sommerfeld_coefficient_mJ_per_K2_per_mol_of_atoms": 0.6, "density_g_per_cm3": 8.25, "volume_Å3_per_atom": 12.18, "magnetic_order": "none", "dimensions_of_bonding": 3, "is_polar": false, "nearest_neighbours_Å": {"Cu–Si": 2.42, "Cu–Zn": 2.51}, "neighbours": {"Cu1": "4 Zn (1 at 2.54, 1 at 2.58 and 2 at 2.60 Å) and 8 Cu at 2.55 to 2.60 Å [anticuboctahedron]", "Cu2 and Cu3": "3 Si at 2.50 to 2.55 Å, 5 Cu at 2.51 to 2.74 Å and 4 Zn at 2.54 to 2.64 Å [anticuboctahedron]", "Cu4": "7 Zn at 2.53 to 2.62 Å and 5 Cu at 2.55 to 2.66 Å [anticuboctahedron]", "Cu5": "1 Si at 2.42 Å, 4 Zn (1 at 2.51, 2 at 2.56 and 1 at 2.57 Å) and 7 Cu at 2.57 to 2.66 Å [anticuboctahedron]", "Cu6": "1 Si at 2.43 Å, 5 Zn at 2.52 to 2.60 Å and 6 Cu at 2.60 to 2.74 Å [anticuboctahedron]", "Zn1": "11 Cu at 2.54 to 2.62 Å and 1 Zn at 2.63 Å [anticuboctahedron]", "Zn2": "8 Cu at 2.51 to 2.61 Å, 3 Zn (1 at 2.63 and 2 at 2.67 Å) and 1 Si at 2.69 Å [anticuboctahedron]", "Zn3": "9 Cu at 2.52 to 2.64 Å, 2 Zn at 2.67 Å and 1 Si at 2.72 Å [anticuboctahedron]", "Si": "8 Cu at 2.42 to 2.55 Å, 2 Zn at 2.69 and 2.72 Å and 2 Si at 2.73 Å [anticuboctahedron]"}, "lowest_mixture_of_other_formulas": [{"formula": "Cu4Si", "space_group": "P2_13", "share_of_atoms": 0.5, "formation_energy_eV_per_atom": -0.081, "structure_is_from": "our own calculations"}, {"formula": "Cu5Zn8", "space_group": "I-43m", "share_of_atoms": 0.479, "formation_energy_eV_per_atom": -0.126, "structure_is_from": "the Materials Project"}, {"formula": "Cu3Zn", "space_group": "Pm-3m", "share_of_atoms": 0.021, "formation_energy_eV_per_atom": -0.076, "structure_is_by_analogy": true}], "energy_above_that_mixture_meV_per_atom": 49}, "notes_on_the_results": {"notes": ["The relaxed crystal is itself among the listed phases, one from Alexandria.", "No lower state came from starting with parallel spins."]}, "run_times": {"relaxation_and_ground_state": ["The learned potential PET-MAD, first guess at the structure, which DFT may not use (20 atoms): 14 s on 4 vCPUs (Intel Xeon).", "r²SCAN single point, 5 runs (20 atoms): from 37 s (140 k-points, light settings) to 5.1 min (360 k-points) on 4 vCPUs, summing to 8.2 min.", "r²SCAN relaxation (20 atoms, 168 k-points, 5 steps): 1.7 min on 4 vCPUs (Intel Xeon Platinum 8488C).", "r²SCAN relaxation (20 atoms, 360 k-points, 6 steps): 5 s on one H100 GPU.", "r²SCAN single point with band energies (20 atoms, 192 k-points, bands at 272 k-points): 38 s on 16 vCPUs (AMD EPYC).", "Together these used 51 vCPU-minutes and 5 s of an H100."]}}